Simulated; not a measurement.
{"formula": "Y2Se3", "space_group": "C2/c", "property": "spin–orbit splittings at the band edges", "method": {"name": "r²SCAN with spin–orbit coupling", "program": "dft", "known_error": "In our tests on 11 semiconductors with no atom heavier than tellurium, r²SCAN's split-off energies were typically 5% under the measured ones (in Carrier and Wei, arXiv:cond-mat/0403409), while its gaps are usually too narrow, and its spin splittings have had only one test against measurement (Sakano et al., arXiv:1205.3005)."}, "notes": ["The bands, and so the gap, were made self-consistent with spin–orbit coupling, with no atom moved.", "The crystal has an inversion, which with time reversal keeps every level twofold, so no band's spins are split.", "Coordinates of k are in the reciprocal axes of the conventional cell.", "The remaining notes are on the crystal's structure and ground state.", "The gap in r²SCAN+rVV10 is typically 20 to 30% too narrow, by our tests."], "caution": "Some of these results are doubtful; see the notes after them.", "values": {"r²SCAN_gap_without_the_coupling_eV": 1.67, "r²SCAN_gap_with_the_coupling_eV": 1.57, "valence_top_at": "Γ", "conduction_bottom_at": "zone-boundary point k = (0, 1, 0)", "valence_spin_splitting_meV": 0, "valence_spin_splitting_coefficient_α_eV_Å": 0, "conduction_spin_splitting_meV": 0, "conduction_spin_splitting_coefficient_α_eV_Å": 0}, "structure": {"cell": {"a": 7.128, "b": 12.077, "c": 7.018, "beta": 109.61}, "sites": [["Y", "4e", 0, 0.2429, 0.25], ["Y", "4e", 0, 0.5864, 0.25], ["Se", "4c", 0.25, 0.25, 0], ["Se", "8f", 0.2352, 0.4133, 0.4979]], "relaxed_in": "r²SCAN+rVV10", "starting_structure": "a calculated one from the Alexandria database"}, "ground_state": {"method": "r²SCAN+rVV10", "program": "dft", "energy_above_hull_meV_per_atom": 24, "magnetic_order": "none"}, "notes_on_the_results": {"notes": ["Without the coupling, the valence edge at Γ has three levels within 127 meV. With it, the second pair of levels there lies 67 meV lower than the first, and the third 392 meV lower. The closest fit to one threefold level has a split-off energy of 347 meV. That doesn't count as a value, since without the coupling another level lies only 274 meV beyond them, and may be among those pairs.", "Without the coupling, the conduction edge isn't a threefold level that lies clear of the other bands, so it gets no split-off energy.", "The remaining notes are on the crystal's structure and ground state.", "The crystal lies 24 meV per atom above another structure of this formula, one from the Materials Project in space group Fddd."]}, "run_times": {"this_property": ["r²SCAN single point, 2 runs (10 atoms): 9 s (32 k-points) and 19 s (135 k-points) on 4 vCPUs (AMD EPYC).", "r²SCAN single point with band energies, 2 runs (10 atoms, 32 k-points): 14 s (bands at 18 k-points) and 26 s (bands at 65 k-points) on 4 vCPUs (AMD EPYC).", "r²SCAN+SOC single point with band energies (10 atoms, 32 k-points, with a search for the band edges over many further k-points): 17 s on 16 vCPUs (AMD EPYC).", "Together these used 9.1 vCPU-minutes."]}}